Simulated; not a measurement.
{"material": "amorphous Ti₀.₇Si₀.₃O₂ on monolayer WS₂", "family": "amorphous insulators on monolayer channels", "design": {"channel": "WS2", "host": "Ti", "guest": "Si", "share": 0.3, "nitrogen": 0}, "what": "one cell of amorphous Ti₀.₇Si₀.₃O₂", "formula": "Ti25O72Si11", "method": "Quenched from the melt with the learned potential PET-MAD, which also gave the vibrations, and relaxed with its cell in r²SCAN (our DFT code). The gap with vibrations is from one snapshot, so its difference from the gap at rest is noisy. A gap is at Γ. It passes over one filled level for every 20 anions, and up to as many empty ones that are spread over fewer than ten atoms. The number of empty levels that are passed over is 4 in r²SCAN, 2 in HSE06, and in dielectric-dependent PBE0 2 at rest and 3 in the snapshot. So those four gaps may not all end on the same level. With 2 empty levels passed over in each, and the same filled ones, the gaps would be 3.72, 4.93, 6.26 and 5.85 eV. Our DFT code is version 0.2.0, and VASP is version 6.6.1, in our patched build r10. PET-MAD gives forces in two ways, as the gradient of its energy and by a quicker direct prediction, which needn't agree with it. This cell was quenched with the gradient, and the glasses in the method's own check against measurements with the direct forces. The optical permittivity is from r²SCAN in VASP.", "check_against_measurements": {"summary": "This method failed its check, against 20 barriers for holes by photoemission on MoS₂ and WS₂ of one or more layers. A change of insulator was 1.31 eV off (root mean square), where 0.5 was allowed and predicting no change gives 1.28. The values were 1.0 eV off, and the worst, one each of TiO₂ and ZnO, 2.5 eV. Three changes of channel on silica were 0.95 eV off, against 0.57. Six conduction edges by internal photoemission were from 0.4 eV too low to 1.4 eV too high. These figures are from before hydrogen was tethered to the anions in the melt. The channel's gap, which the barrier for electrons subtracts, is unchecked, as are the density, the permittivity and the bonds.", "properties": {}}, "caveats": ["By our own rule, a cell is partly crystallised if its cations' strongest Bragg peak is over half a perfect crystal's. Glassy ones have 0.15 to 0.4 of it, and some lie between.", "The hybrid's gaps of these glasses can miss those of real films by about 2 eV either way. Silica's is 9.9 eV against a measured 8.9 (Afanas'ev and Stesmans, 2000)."], "quench_ps": 14.1, "partly_crystallised": false, "density_g_cm3": 2.527, "optical_permittivity_zz": 3.275, "gap_ev": {"r2scan": 3.821, "hse06": 4.934, "dielectric_dependent_pbe0": 6.257, "dielectric_dependent_pbe0_with_vibrations": 5.883}, "cations": {"Si": {"anions_around": 4.0, "median_bond_angstrom": 1.622}, "Ti": {"anions_around": 4.72, "median_bond_angstrom": 1.85}}, "largest_force_left_ev_angstrom": 0.02, "structure_from_learned_potential": {"lattice_angstrom": [[12.038, 0.0, 0.0], [0.0, 12.038, 0.0], [0.0, 0.0, 12.038]], "sites_fractional": [["O", 0.8811, 0.6095, 0.7059], ["O", 0.7907, 0.7712, 0.2905], ["Si", 0.118, 0.6674, 0.8883], ["O", 0.8114, 0.1973, 0.1696], ["O", 0.357, 0.8948, 0.3441], ["O", 0.4616, 0.3941, 0.5031], ["O", 0.4041, 0.8744, 0.7605], ["O", 0.402, 0.2028, 0.5952], ["O", 0.1466, 0.885, 0.481], ["Ti", 0.9708, 0.7264, 0.7258], ["O", 0.0644, 0.2657, 0.4899], ["Ti", 0.223, 0.6324, 0.6578], ["O", 0.8428, 0.27, 0.9492], ["O", 0.6021, 0.811, 0.9943], ["O", 0.4152, 0.7161, 0.1762], ["O", 0.4142, 0.2211, 0.9616], ["O", 0.1107, 0.6057, 0.7668], ["O", 0.2964, 0.7588, 0.613], ["Ti", 0.7793, 0.4354, 0.4517], ["O", 0.4974, 0.9445, 0.1507], ["O", 0.2368, 0.136, 0.7219], ["O", 0.6121, 0.3009, 0.8994], ["Ti", 0.6326, 0.6396, 0.9226], ["Ti", 0.1066, 0.3971, 0.533], ["Ti", 0.1114, 0.1619, 0.3799], ["Si", 0.5542, 0.4029, 0.8317], ["O", 0.641, 0.443, 0.3946], ["O", 0.806, 0.2124, 0.7391], ["Ti", 0.8011, 0.8967, 0.5377], ["O", 0.047, 0.2399, 0.2471], ["Ti", 0.5416, 0.1551, 0.913], ["Ti", 0.2, 0.5784, 0.3781], ["Ti", 0.3359, 0.3489, 0.9905], ["Si", 0.8888, 0.2783, 0.823], ["Si", 0.6285, 0.4915, 0.1565], ["O", 0.5158, 0.3605, 0.7102], ["O", 0.031, 0.7682, 0.8619], ["O", 0.6597, 0.3674, 0.1199], ["O", 0.4379, 0.4398, 0.8947], ["Si", 0.718, 0.881, 0.3019], ["O", 0.7673, 0.704, 0.8965], ["O", 0.0606, 0.4248, 0.1464], ["Ti", 0.3651, 0.5957, 0.8909], ["Si", 0.579, 0.767, 0.478], ["O", 0.5837, 0.1215, 0.7681], ["O", 0.643, 0.1271, 0.0291], ["O", 0.248, 0.6942, 0.9132], ["Si", 0.8805, 0.4791, 0.6739], ["Si", 0.4995, 0.298, 0.5919], ["O", 0.4908, 0.8324, 0.553], ["Ti", 0.5034, 0.501, 0.4034], ["O", 0.0158, 0.2321, 0.8097], ["O", 0.3413, 0.5289, 0.0418], ["Ti", 0.9011, 0.2134, 0.293], ["O", 0.5158, 0.9937, 0.9345], ["O", 0.2299, 0.2539, 0.3359], ["O", 0.2218, 0.1107, 0.4986], ["O", 0.733, 0.5494, 0.216], ["Ti", 0.1666, 0.3404, 0.2344], ["Ti", 0.6374, 0.9522, 0.0475], ["O", 0.8449, 0.3198, 0.3841], ["O", 0.542, 0.6408, 0.4552], ["O", 0.6162, 0.2337, 0.566], ["O", 0.9574, 0.1072, 0.3756], ["O", 0.6317, 0.8514, 0.7756], ["O", 0.7003, 0.7828, 0.5313], ["Ti", 0.0766, 0.5655, 0.1319], ["Ti", 0.1604, 0.2598, 0.776], ["O", 0.7512, 0.016, 0.6169], ["O", 0.2091, 0.5441, 0.5357], ["O", 0.3539, 0.5527, 0.3499], ["O", 0.2793, 0.3403, 0.1314], ["O", 0.3434, 0.9823, 0.5848], ["Ti", 0.2465, 0.9718, 0.4173], ["O", 0.7621, 0.9493, 0.9479], ["Si", 0.0588, 0.7856, 0.488], ["Si", 0.3027, 0.114, 0.6076], ["O", 0.2085, 0.5987, 0.213], ["Ti", 0.5127, 0.8577, 0.8646], ["O", 0.2224, 0.3284, 0.8975], ["Ti", 0.3676, 0.5781, 0.1842], ["O", 0.8673, 0.8405, 0.7186], ["O", 0.9338, 0.8326, 0.4907], ["O", 0.7716, 0.4421, 0.6036], ["O", 0.3274, 0.5698, 0.747], ["Ti", 0.7677, 0.8456, 0.8419], ["O", 0.4837, 0.6889, 0.8791], ["O", 0.9831, 0.4587, 0.587], ["Ti", 0.6919, 0.1456, 0.6684], ["O", 0.1326, 0.4464, 0.3654], ["O", 0.6299, 0.5156, 0.8318], ["O", 0.9616, 0.6337, 0.1973], ["O", 0.7075, 0.9406, 0.1846], ["O", 0.0972, 0.6917, 0.3994], ["O", 0.175, 0.3542, 0.6645], ["O", 0.7589, 0.9564, 0.4034], ["Si", 0.3837, 0.8592, 0.6302], ["O", 0.0709, 0.5906, 0.985], ["O", 0.1678, 0.0314, 0.3118], ["Ti", 0.4574, 0.8482, 0.2453], ["O", 0.8926, 0.4083, 0.7863], ["O", 0.8517, 0.562, 0.4124], ["O", 0.5111, 0.4997, 0.2291], ["Ti", 0.8392, 0.631, 0.2803], ["O", 0.6054, 0.5711, 0.0499], ["O", 0.0762, 0.7308, 0.6119], ["Ti", 0.7355, 0.2509, 0.0544], ["O", 0.5889, 0.8304, 0.3481]]}, "structure_after_r2scan": {"lattice_angstrom": [[12.128, 0.004, 0.309], [0.004, 11.942, -0.248], [0.309, -0.248, 12.072]], "sites_fractional": [["O", 0.879, 0.6123, 0.7153], ["O", 0.7897, 0.7768, 0.28], ["Si", 0.1168, 0.6519, 0.8997], ["O", 0.8209, 0.1814, 0.171], ["O", 0.3523, 0.88, 0.3548], ["O", 0.4714, 0.3794, 0.4843], ["O", 0.4061, 0.8764, 0.7607], ["O", 0.4063, 0.2009, 0.5913], ["O", 0.136, 0.8956, 0.503], ["Ti", 0.9693, 0.726, 0.752], ["O", 0.0716, 0.2631, 0.4938], ["Ti", 0.2245, 0.6364, 0.6617], ["O", 0.8377, 0.2634, 0.943], ["O", 0.6045, 0.819, 0.987], ["O", 0.4198, 0.7074, 0.1787], ["O", 0.4104, 0.2274, 0.9596], ["O", 0.114, 0.6013, 0.7717], ["O", 0.2938, 0.7641, 0.6123], ["Ti", 0.787, 0.4456, 0.4441], ["O", 0.4843, 0.9437, 0.1551], ["O", 0.2345, 0.1431, 0.7202], ["O", 0.6014, 0.3075, 0.8808], ["Ti", 0.6282, 0.6389, 0.9206], ["Ti", 0.1106, 0.3976, 0.539], ["Ti", 0.1151, 0.1581, 0.3778], ["Si", 0.5475, 0.4078, 0.8149], ["O", 0.6528, 0.452, 0.3866], ["O", 0.8026, 0.2088, 0.7316], ["Ti", 0.7968, 0.8966, 0.5186], ["O", 0.053, 0.2307, 0.2472], ["Ti", 0.5417, 0.165, 0.9118], ["Ti", 0.2063, 0.5762, 0.3848], ["Ti", 0.3298, 0.3564, 0.9856], ["Si", 0.8814, 0.2778, 0.8149], ["Si", 0.6369, 0.4911, 0.1486], ["O", 0.519, 0.3677, 0.691], ["O", 0.0242, 0.7487, 0.8932], ["O", 0.674, 0.3641, 0.1179], ["O", 0.4272, 0.441, 0.8777], ["Si", 0.7106, 0.8836, 0.2947], ["O", 0.7635, 0.6978, 0.9043], ["O", 0.0502, 0.4277, 0.1732], ["Ti", 0.3642, 0.5999, 0.8879], ["Si", 0.5764, 0.7657, 0.4715], ["O", 0.5817, 0.1165, 0.7652], ["O", 0.6339, 0.1386, 0.0322], ["O", 0.2431, 0.6907, 0.9217], ["Si", 0.8753, 0.4826, 0.674], ["Si", 0.5056, 0.2923, 0.5784], ["O", 0.492, 0.8364, 0.5523], ["Ti", 0.5099, 0.4949, 0.3947], ["O", 0.0099, 0.2377, 0.7996], ["O", 0.346, 0.5288, 0.0391], ["Ti", 0.9072, 0.2059, 0.2934], ["O", 0.5132, 1.0, 0.9372], ["O", 0.2325, 0.2489, 0.3277], ["O", 0.2299, 0.1135, 0.4956], ["O", 0.7398, 0.5568, 0.1993], ["Ti", 0.166, 0.3406, 0.2397], ["Ti", 0.6256, 0.9638, 0.0497], ["O", 0.8537, 0.3232, 0.3797], ["O", 0.5357, 0.6395, 0.4497], ["O", 0.6208, 0.2217, 0.5579], ["O", 0.9585, 0.1066, 0.3802], ["O", 0.6358, 0.8527, 0.7753], ["O", 0.6983, 0.7802, 0.5163], ["Ti", 0.0839, 0.5615, 0.1378], ["Ti", 0.1559, 0.2671, 0.7763], ["O", 0.7539, 0.0063, 0.6163], ["O", 0.2134, 0.5426, 0.5403], ["O", 0.3571, 0.5445, 0.3488], ["O", 0.2762, 0.3531, 0.132], ["O", 0.3404, 0.9831, 0.5885], ["Ti", 0.2416, 0.9657, 0.4257], ["O", 0.7563, 0.9636, 0.9586], ["Si", 0.0581, 0.7871, 0.5063], ["Si", 0.3038, 0.1169, 0.605], ["O", 0.2128, 0.5912, 0.22], ["Ti", 0.5122, 0.8623, 0.8619], ["O", 0.2152, 0.332, 0.9016], ["Ti", 0.3712, 0.569, 0.1848], ["O", 0.8754, 0.8433, 0.758], ["O", 0.9318, 0.8266, 0.4963], ["O", 0.7731, 0.4533, 0.5962], ["O", 0.3332, 0.5824, 0.7417], ["Ti", 0.7574, 0.8455, 0.8614], ["O", 0.4801, 0.6959, 0.8863], ["O", 0.984, 0.4606, 0.59], ["Ti", 0.6901, 0.1403, 0.6637], ["O", 0.1366, 0.4433, 0.375], ["O", 0.6216, 0.5216, 0.8177], ["O", 0.9726, 0.6517, 0.1893], ["O", 0.6934, 0.9445, 0.1832], ["O", 0.1085, 0.6943, 0.415], ["O", 0.1772, 0.3612, 0.6684], ["O", 0.753, 0.9629, 0.3944], ["Si", 0.3827, 0.8623, 0.6317], ["O", 0.0862, 0.5585, 0.9874], ["O", 0.1682, 0.0191, 0.3187], ["Ti", 0.4545, 0.8436, 0.248], ["O", 0.8764, 0.4081, 0.7823], ["O", 0.8587, 0.5695, 0.3966], ["O", 0.5193, 0.4944, 0.2259], ["Ti", 0.8443, 0.6371, 0.2672], ["O", 0.6041, 0.5608, 0.0425], ["O", 0.0711, 0.7364, 0.6292], ["Ti", 0.7471, 0.2391, 0.0634], ["O", 0.5853, 0.8286, 0.344]]}, "run_times": ["r²SCAN and HSE06 on the channel in our DFT code, 2 runs (3 to 12 atoms): 22 to 28 s each on 16 vCPUs (AMD EPYC, Intel Xeon).", "melt and quench of the film with PET-MAD, 16 runs (132 atoms): 2,001 to 2,601 s each on 4 vCPUs (AMD EPYC).", "relaxation of the sheet on the film with PET-MAD and D3, 16 runs (168 atoms): 428 to 1,498 s each on 4 vCPUs (AMD EPYC).", "r²SCAN+rVV10 relaxation of the stack in our DFT code, 16 runs (168 atoms): 64 to 154 s each on 16 vCPUs (AMD EPYC, Intel Xeon).", "melt, quench and vibrations of the glass with PET-MAD, on its energy's gradient, 6 runs (108 atoms): 2,874 to 3,163 s each on 4 vCPUs (Intel Xeon).", "r²SCAN relaxation of the glass in our DFT code, 6 runs (108 atoms): 190 to 304 s each on 16 vCPUs (AMD EPYC).", "levels of the glass in our DFT code, once with HSE06 and twice with dielectric-dependent PBE0, 6 runs (108 atoms): 334 to 1,108 s each on 16 vCPUs (AMD EPYC, Intel Xeon)."]}